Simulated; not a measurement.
{"formula": "GaNb4S8", "space_group": "F-43m", "property": "electric field gradients and quadrupole couplings", "method": {"name": "r²SCAN", "program": "dft", "known_error": "In our tests on 74 crystals, 83 quadrupole couplings of various elements lay typically 10% from the measured ones, and within 25% four times in five, though small ones can be far off."}, "notes": ["The gradients are for atoms at rest. Vzz is the tensor's principal value of largest size. A coupling is the size of eQVzz/h, for the isotope's tabulated quadrupole moment Q (Stone, IAEA, INDC(NDS)-0833, 2021). A site's number counts its element's sites in the structure's order."], "caution": "Some of these results are doubtful; see the notes after them.", "structure": {"cell": {"a": 10.033}, "sites": [["Ga", "4a", 0, 0, 0], ["Nb", "16e", 0.3949, 0.3949, 0.3949], ["S", "16e", 0.1324, 0.1324, 0.1324], ["S", "16e", 0.6318, 0.6318, 0.6318]], "relaxed_in": "r²SCAN", "starting_structure": "a measured one from the Crystallography Open Database"}, "values": {"sites": {"Ga": {"Vzz_1e21_V_per_m2": 0.0}, "Nb": {"Vzz_1e21_V_per_m2": 3.03, "asymmetry": 0.0, "Vzz_axis": "along ⟨111⟩", "isotope": "93Nb", "quadrupole_coupling_size_MHz": 23.4, "highest_NQR_line_MHz": 3.9}, "S1": {"Vzz_1e21_V_per_m2": 8.15, "asymmetry": 0.0, "isotope": "33S", "quadrupole_coupling_size_MHz": 13.7, "highest_NQR_line_MHz": 6.84}, "S2": {"Vzz_1e21_V_per_m2": -0.74, "asymmetry": 0.0, "isotope": "33S", "quadrupole_coupling_size_MHz": 1.25, "highest_NQR_line_MHz": 0.625}}}, "ground_state": {"method": "r²SCAN", "program": "dft", "energy_above_hull_meV_per_atom": 22, "magnetic_order": "none"}, "notes_on_the_results": {"notes": ["Among the atoms of Nb, Vzz lies along 4 different directions.", "By Löwdin's projections, Nb's d orbitals hold 4.03 electrons, and dxy + dx²−y² − (dxz + dyz)/2 − dz² is +0.14, with z along the axis of Vzz. These counts move charge from anions to cations, so they compare only between sites with like neighbours, and to about 0.03 electron. A positive imbalance makes Vzz more positive, but uneven p orbitals, which aren't counted, often outweigh it.", "At S1 and S2, a coarser mesh of k-points may change the gradient by up to a quarter, or by 0.04 × 10²¹ V/m² where it is small."]}, "run_times": {"this_property": ["r²SCAN single point with electric field gradients, 2 runs (13 atoms): 12 s (7×7×7 k-mesh) and 18 s (9×9×9 k-mesh) on 4 vCPUs (AMD EPYC).", "r²SCAN single point (13 atoms, 7×7×7 k-mesh): 16 s on 4 vCPUs (AMD EPYC).", "Together these used 3.1 vCPU-minutes."]}}